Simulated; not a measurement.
{"series": "A radical breaks one of a surface atom's bonds (the etchant: H; the surface: Ge(100)-(2×1), with one F on each dimer atom; the site: 1; the atom's end groups: F; the atom's bonds to the solid: 3; the atom that the radical attacks: the reacting one; the kind of bond: one to the solid)", "what_changes": "the bond", "about": "These values are gathered from the members' own records, and the series may have further members that aren't given here. A pair of members is compared in the methods that have both. The methods disagree on it if two put it in opposite orders, each by more than any stated margin, and it's otherwise too close to tell if one is within that margin. Signs are counted likewise. A percentage is null where the mean size is within the margin. Agreement between methods doesn't show that they're right.", "quantities": [{"quantity": "the largest rise on the whole way from the reactants to the products, any desorption included, in eV", "methods_and_checks": [{"for": ["to *Ge (a back bond)"], "about": "Plane-wave PAW DFT on slabs in VASP 6.6.1, with no zero-point terms. A learned potential proposed the structures, r²SCAN+rVV10 converged them, and any other method is a single point on those. For five abstractions of H from silanes and germane by H or Br atoms in the gas, whose measured activation energies are 0.03 to 0.22 eV, r²SCAN+rVV10 and HSE06-D3(BJ) gave no barrier, and CCSD(T) on r²SCAN+rVV10's paths was 67% too low, so all missed our mark. The highest step of one atom's removal didn't predict the measured activation energies of eight whole etches of Si and SiO₂, and missed our mark. Three of those, all by halogens or their atoms, had a stage for which no path to a stable product was found, and the other five were off by 0.8 eV on average (about 80%). These checks, and any counts of repeated searches, are from calculations in our DFT code, another code. The quickest 26 of 28 steps that were searched afresh in both codes had the same sort of outcome, though in one a search found only a part of the path. Their r²SCAN+rVV10 barriers and other energies differed by a mean 0.018 eV (under 2%), and by at most 0.05 eV but for two reaction energies (0.13 and 0.28 eV), whose searches probably found different products. The other 2 weren't compared. RPBE has no dispersion term, so can put a state that dispersion binds, as it does a large adsorbed molecule, far too high. The methods' agreement is therefore also counted without it."}, {"for": ["to *GeF (a dimer bond)"], "about": "Plane-wave PAW DFT on slabs in VASP 6.6.1, with no zero-point terms. A learned potential proposed the structures, r²SCAN+rVV10 converged them, and any other method is a single point on those. For five abstractions of H from silanes and germane by H or Br atoms in the gas, whose measured activation energies are 0.03 to 0.22 eV, r²SCAN+rVV10 and HSE06-D3(BJ) gave no barrier, and CCSD(T) on r²SCAN+rVV10's paths was 67% too low, so all missed our mark. The highest step of one atom's removal didn't predict the measured activation energies of eight whole etches of Si and SiO₂, and missed our mark. Three of those, all by halogens or their atoms, had a stage for which no path to a stable product was found, and the other five were off by 0.8 eV on average (about 80%). These checks, and any counts of repeated searches, are from calculations in our DFT code, another code. The quickest 26 of 28 steps that were searched afresh in both codes had the same sort of outcome, though in one a search found only a part of the path. Their r²SCAN+rVV10 barriers and other energies differed by a mean 0.018 eV (under 2%), and by at most 0.05 eV but for two reaction energies (0.13 and 0.28 eV), whose searches probably found different products. The other 2 weren't compared. RPBE has no dispersion term, so can put a state that dispersion binds, as it does a large adsorbed molecule, far too high. The methods' agreement is therefore also counted without it. A value “on a cluster” is a hybrid's on the slab, corrected to the named method on a cluster that is cut from it, and so isn't independent of that hybrid's."}], "members": [{"member": "to *Ge (a back bond)", "note": "No saddle was found. Its own record lists a doubt. Its path was found by leading the etchant in along one line, and a free one may react elsewhere first.", "r²SCAN+rVV10": 0.0}, {"member": "to *GeF (a dimer bond)", "note": "No saddle was found. Its own record lists a doubt. Its path was found by leading the etchant in along one line, and a free one may react elsewhere first.", "r²SCAN+rVV10": 0.0}]}, {"quantity": "the reaction energy, in eV", "methods_and_checks": [{"for": ["to *Ge (a back bond)"], "about": "Plane-wave PAW DFT on slabs in VASP 6.6.1, with no zero-point terms. A learned potential proposed the structures, r²SCAN+rVV10 converged them, and any other method is a single point on those. For five abstractions of H from silanes and germane by H or Br atoms in the gas, whose measured activation energies are 0.03 to 0.22 eV, r²SCAN+rVV10 and HSE06-D3(BJ) gave no barrier, and CCSD(T) on r²SCAN+rVV10's paths was 67% too low, so all missed our mark. The highest step of one atom's removal didn't predict the measured activation energies of eight whole etches of Si and SiO₂, and missed our mark. Three of those, all by halogens or their atoms, had a stage for which no path to a stable product was found, and the other five were off by 0.8 eV on average (about 80%). These checks, and any counts of repeated searches, are from calculations in our DFT code, another code. The quickest 26 of 28 steps that were searched afresh in both codes had the same sort of outcome, though in one a search found only a part of the path. Their r²SCAN+rVV10 barriers and other energies differed by a mean 0.018 eV (under 2%), and by at most 0.05 eV but for two reaction energies (0.13 and 0.28 eV), whose searches probably found different products. The other 2 weren't compared. RPBE has no dispersion term, so can put a state that dispersion binds, as it does a large adsorbed molecule, far too high. The methods' agreement is therefore also counted without it."}, {"for": ["to *GeF (a dimer bond)"], "about": "Plane-wave PAW DFT on slabs in VASP 6.6.1, with no zero-point terms. A learned potential proposed the structures, r²SCAN+rVV10 converged them, and any other method is a single point on those. For five abstractions of H from silanes and germane by H or Br atoms in the gas, whose measured activation energies are 0.03 to 0.22 eV, r²SCAN+rVV10 and HSE06-D3(BJ) gave no barrier, and CCSD(T) on r²SCAN+rVV10's paths was 67% too low, so all missed our mark. The highest step of one atom's removal didn't predict the measured activation energies of eight whole etches of Si and SiO₂, and missed our mark. Three of those, all by halogens or their atoms, had a stage for which no path to a stable product was found, and the other five were off by 0.8 eV on average (about 80%). These checks, and any counts of repeated searches, are from calculations in our DFT code, another code. The quickest 26 of 28 steps that were searched afresh in both codes had the same sort of outcome, though in one a search found only a part of the path. Their r²SCAN+rVV10 barriers and other energies differed by a mean 0.018 eV (under 2%), and by at most 0.05 eV but for two reaction energies (0.13 and 0.28 eV), whose searches probably found different products. The other 2 weren't compared. RPBE has no dispersion term, so can put a state that dispersion binds, as it does a large adsorbed molecule, far too high. The methods' agreement is therefore also counted without it. A value “on a cluster” is a hybrid's on the slab, corrected to the named method on a cluster that is cut from it, and so isn't independent of that hybrid's."}], "members": [{"member": "to *Ge (a back bond)", "note": "Its own record lists a doubt.", "r²SCAN+rVV10": -1.34, "HSE06-D3(BJ)": -1.14, "rev-vdW-DF2": -1.48, "RPBE": -1.17}, {"member": "to *GeF (a dimer bond)", "note": "Its own record lists a doubt.", "r²SCAN+rVV10": -1.97, "HSE06-D3(BJ)": -1.81, "rev-vdW-DF2": -2.05, "RPBE": -1.57, "ωB97M-V on a cluster": -2.0}], "agreement": {"margin": 0.03, "all methods but RPBE and ωB97M-V on a cluster": {"on_each_member's_sign": {"agree": 2, "disagree": 0}, "on_each_pair's_order": {"agree": 1, "disagree": 0}}, "all methods": {"on_each_member's_sign": {"agree": 2, "disagree": 0}, "on_each_pair's_order": {"agree": 1, "disagree": 0}}, "HSE06-D3(BJ) against r²SCAN+rVV10": {"on_each_member's_sign": {"agree": 2, "disagree": 0}, "on_each_pair's_order": {"agree": 1, "disagree": 0}, "mean_difference": 0.18, "mean_absolute_difference_as_percent_of_the_mean_size": 10.9, "mean_absolute_difference_in_changes_between_members_as_percent_of_their_mean_size": 6.3}, "rev-vdW-DF2 against r²SCAN+rVV10": {"on_each_member's_sign": {"agree": 2, "disagree": 0}, "on_each_pair's_order": {"agree": 1, "disagree": 0}, "mean_difference": -0.11, "mean_absolute_difference_as_percent_of_the_mean_size": 6.6, "mean_absolute_difference_in_changes_between_members_as_percent_of_their_mean_size": 9.5}, "RPBE against r²SCAN+rVV10": {"on_each_member's_sign": {"agree": 2, "disagree": 0}, "on_each_pair's_order": {"agree": 1, "disagree": 0}, "mean_difference": 0.285, "mean_absolute_difference_as_percent_of_the_mean_size": 17.2, "mean_absolute_difference_in_changes_between_members_as_percent_of_their_mean_size": 36.5}}}]}